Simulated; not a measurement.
{"property": "how strain changes a hop's barrier", "host": "germanium", "formula": "Ge", "defect": "an interstitial W", "symbol": "W_i", "method": "Plane-wave PAW DFT, in a supercell of 256 sites with one k-point away from Γ, Gaussian smearing of 0.01 eV and no symmetry, at 0 K and without vibrations, dispersion or spin–orbit coupling. The starts are the lowest form and the highest saddle of the lowest path for long-range travel that a search with elastic bands had found in r²SCAN, without strain and with an older build. r²SCAN relaxed the atoms to 0.005 eV/Å without strain, and to 0.01 at each strain of the series. The saddle, to twice those forces, came from a minimum-mode search that tested its curvature and order once but not its ends, and was mostly followed by relaxations across that mode and our own Newton steps along it. HSE06 and PBEsol each moved the atoms again, without strain. Each method has its own lattice and elastic constants, and its cutoff's middle is 450 eV in r²SCAN, 390 eV in HSE06 and 390 eV in PBEsol. Each relaxed cell was searched for lower electronic states, with an open shell's net spin held. A strained one starts from the unstrained structure and magnetic order, so another form may come lower under strain. Dipoles come from the stress less the perfect supercell's, averaged over the defect's own symmetry.", "known_error": "This kind missed its check against measurements. The main methods missed five measured migration volumes, all small, by 93% of their mean size on average. Only one was in a host with a gap, germanium, where r²SCAN has the right sign but over twice the size. No saddle's anisotropy was checked. A migration volume can depend on the supercell's size, mostly in oxides and Ge. In r²SCAN a larger supercell changed 13 of 77 migration volumes by over 10% and 0.5 Å³, with a median of 19% among those. Ten of them were among the 32 in oxides, and two among the five in Ge.", "definitions": "Strain and stress are positive in tension. The conventional cell's a lies along x and its b in the plane of x and y, and tensors are listed as xx, yy, zz, yz, xz and xy. The elastic dipole is minus the formation energy's slope in the strain, with the atoms' chemical potentials fixed. The relaxation volume is that energy's slope in the pressure, where 1 Å³ is 6.24 meV/GPa. It's the crystal's change of volume at a fixed number of sites. An atom's listed neighbours are only its nearest, and may leave out bonds that are over about a tenth longer. Germanium's gap and conduction edge are taken at L, as in the real crystal, though a method can put Γ lower. The barrier is the saddle's energy over the lowest form's, which needn't lie beside it, and leaves out the defect's formation. The migration dipole is the saddle's less the mean over the lowest form's orientations, and a positive migration volume means that pressure raises the barrier. Under biaxial strain the crystal is a film on the named plane with a free face, and under uniaxial stress a bar along the named direction with free sides, both by linear elasticity. Slopes are for the printed orientation under each equivalent plane or direction. The series takes at each sign the one that lowers the energy most, as if the defect could turn, and does so for the form and the saddle separately, so it gives the easiest copy of this hop, which needn't be enough for long-range travel. The barrier's slopes hold only while a strain splits the lowest form's orientations by less than kT.", "notes": ["In this host relaxation volumes, and the slopes that follow from them, depend on the supercell's size. In r²SCAN a larger supercell changed 9 of 13 tested states' relaxation volumes in this host by 12 to 36%.", "By the search, a change of spin on the way could lower the barrier.", "Another saddle on the path lay within 0.15 eV of this one, and could become the highest under strain.", "This charge needn't be the stable one at a given Fermi level.", "In r²SCAN the search for lower electronic states lowered the saddle by 0.23 eV, and the values are for that lower state."], "host_crystal": {"space_group": "Fd-3m", "a_b_c_Å": {"r²SCAN": [5.676, 5.676, 5.676], "HSE06": [5.686, 5.686, 5.686], "PBEsol": [5.676, 5.676, 5.676]}, "volume_per_atom_Å3": {"r²SCAN": 22.86, "HSE06": 22.98, "PBEsol": 22.85}, "bulk_modulus_GPa": {"r²SCAN": 72, "HSE06": 72, "PBEsol": 68}, "elastic_constants_in_r²SCAN_GPa": {"C11": 127, "C12": 44, "C44": 67}, "band_gap_eV": {"r²SCAN": 0.43, "HSE06": 0.74, "PBEsol": 0.09}, "gap_under_pressure_meV_per_GPa": {"r²SCAN": 46.5, "HSE06": 50.6, "PBEsol": 44.1}}, "lowest_form": {"charge": 0, "net_spin_μB": 0, "structure_in_r²SCAN": {"point_group_within_0.04_Å": "-43m", "in_words": "One W lies between the sites, with 4 Ge at 2.53 Å and 6 Ge at 2.88 Å.", "nearest_atoms_Å": ["W 0.00 0.00 0.00", "Ge -1.46 -1.46 1.46", "Ge 1.46 1.46 1.46", "Ge 1.46 -1.46 -1.46", "Ge -1.46 1.46 -1.46", "Ge 0.00 0.00 -2.88", "Ge 0.00 -2.88 0.00", "Ge 2.88 0.00 0.00", "Ge -2.88 0.00 0.00", "Ge 0.00 2.88 0.00", "Ge 0.00 0.00 2.88"]}, "Bader_charges_and_volumes_in_r²SCAN": "W +0.36 e and 19.6 Å³", "elastic_dipole_eV": {"r²SCAN": [4.3, 4.3, 4.3, 0.0, 0.0, 0.0], "HSE06": [3.3, 3.3, 3.3, 0.0, 0.0, 0.0], "PBEsol": [4.7, 4.7, 4.7, 0.0, 0.0, 0.0]}, "relaxation_volume_Å3": {"r²SCAN": 9.7, "HSE06": 7.4, "PBEsol": 11.0}}, "saddle": {"charge": 0, "net_spin_μB": 2, "structure_in_r²SCAN": {"point_group_within_0.04_Å": "2/m", "in_words": "One W lies between the sites, with 6 Ge at 2.48 to 2.56 Å. The largest moments, in μB, are 1.71 on W.", "nearest_atoms_Å": ["W 0.00 0.00 0.00", "Ge -0.69 -0.70 2.28", "Ge 0.69 0.70 -2.28", "Ge 0.81 -2.35 0.64", "Ge 2.34 -0.81 -0.64", "Ge -2.34 0.81 0.64", "Ge -0.81 2.35 -0.64"]}, "Bader_charges_and_volumes_in_r²SCAN": "W +0.34 e and 20.4 Å³", "elastic_dipole_eV": {"r²SCAN": [12.6, 12.6, 13.2, 2.6, 2.6, 1.9], "HSE06": [11.9, 11.9, 12.6, 2.3, 2.3, 1.5], "PBEsol": [12.7, 12.7, 12.6, 3.3, 3.3, 2.9]}, "relaxation_volume_Å3": {"r²SCAN": 28.6, "HSE06": 26.9, "PBEsol": 29.8}}, "hop": {"largest_moves_between_its_ends": "W by (-0.6, -0.6, -0.5) Å", "barrier_eV": {"r²SCAN": 0.61, "HSE06": 0.65, "PBEsol": 0.84}, "migration_dipole_eV": {"r²SCAN": [8.3, 8.3, 8.9, 2.6, 2.6, 1.9], "HSE06": [8.6, 8.6, 9.2, 2.3, 2.3, 1.5], "PBEsol": [8.0, 8.0, 7.9, 3.3, 3.3, 2.9]}, "migration_volume_Å3": {"r²SCAN": 18.9, "HSE06": 19.5, "PBEsol": 18.7}, "slopes_of_the_barrier": {"meV_per_%_of_biaxial_strain": {"(0 0 1)": {"r²SCAN": -103, "HSE06": -108, "PBEsol": -93}, "(0 1 0), (1 0 0)": {"r²SCAN": -114, "HSE06": -118, "PBEsol": -92}}, "meV_per_%_of_strain_under_uniaxial_stress": {"[1 1 0]": {"r²SCAN": -70, "HSE06": -68, "PBEsol": -75}, "[1 -1 0]": {"r²SCAN": -32, "HSE06": -38, "PBEsol": -15}, "[1 0 -1], [0 1 -1]": {"r²SCAN": -30, "HSE06": -35, "PBEsol": -10}, "[0 1 1], [1 0 1]": {"r²SCAN": -82, "HSE06": -81, "PBEsol": -79}}}, "classical_rates_with_an_assumed_prefactor_of_1e13_per_s": {"at_400_°C": {"log10_of_hops_per_s": {"r²SCAN": 8.4, "HSE06": 8.1, "PBEsol": 6.7}, "factor_at_1_GPa_of_pressure": {"r²SCAN": 0.13, "HSE06": 0.12, "PBEsol": 0.13}, "range_of_the_methods_in_decades": 1.7}}}, "agreement_of_the_methods": "Each of the defect's volumes and slopes has 3 methods. Of the 9 that aren't close to zero, they agree on every sign, and their range is a median 13% of the largest size.", "series_in_r²SCAN": {"hydrostatic_pressure": {"volume_change_%": [-1.5, 0.0, 1.5], "pressure_GPa": [1.12, 0.0, -1.04], "lowest_form": {"change_in_formation_energy_meV": [65, 0, -65], "mean_distance_from_W_to_its_4_nearest_Ge_Å": [2.528, 2.533, 2.538]}, "saddle": {"change_in_formation_energy_meV": [195, 0, -190], "mean_distance_from_W_to_its_6_nearest_Ge_Å": [2.526, 2.535, 2.544]}, "barrier_eV": [0.744, 0.615, 0.49]}, "biaxial_strain_on_(0 0 1)_unless_another_is_named": {"strain_%": [-2.0, -1.0, 0.0, 1.0, 2.0], "stress_GPa": [-3.03, -1.46, 0.0, 1.35, 2.52], "volume_change_per_unit_strain": 1.3, "lowest_form": {"change_in_formation_energy_meV": [109, 55, 0, -58, -121], "mean_distance_from_W_to_its_4_nearest_Ge_Å": [2.524, 2.529, 2.533, 2.538, 2.542]}, "saddle": {"plane": ["(0 0 1)", "(0 0 1)", null, "(0 1 0)", "(0 1 0)"], "change_in_formation_energy_meV": [300, 155, 0, -179, -369], "mean_distance_from_W_to_its_6_nearest_Ge_Å": [2.523, 2.528, 2.535, 2.544, 2.554]}, "barrier_eV": [0.805, 0.714, 0.615, 0.494, 0.366]}, "uniaxial_stress_along_[1 1 0]_unless_another_is_named": {"strain_%": [-1.0, 0.0, 1.0], "stress_GPa": [-1.42, 0.0, 1.34], "volume_change_per_unit_strain": 0.64, "lowest_form": {"change_in_formation_energy_meV": [22, 0, -34], "mean_distance_from_W_to_its_4_nearest_Ge_Å": [2.532, 2.533, 2.536]}, "saddle": {"direction": ["[1 0 -1]", null, "[0 1 1]"], "change_in_formation_energy_meV": [37, 0, -121], "mean_distance_from_W_to_its_6_nearest_Ge_Å": [2.53, 2.535, 2.536]}, "barrier_eV": [0.63, 0.615, 0.528]}}, "run_times": ["r²SCAN relaxation and search for lower states of the perfect supercell, in the DFT code (256 atoms): 252 s on 32 vCPUs (AMD EPYC).", "r²SCAN relaxation and search for lower states, in the DFT code (257 atoms): 772 s on 32 vCPUs (Intel Xeon).", "r²SCAN relaxations and searches for lower states under strain of the perfect supercell, in the DFT code, 6 runs (256 atoms): 372 to 763 s each on 32 vCPUs (AMD EPYC).", "r²SCAN relaxations and searches for lower states under strain, in the DFT code (257 atoms): 15,518 s on 32 vCPUs (Intel Xeon).", "r²SCAN saddle search and search for lower states, in the DFT code (257 atoms): 7,552 s on 32 vCPUs (Intel Xeon).", "r²SCAN saddle searches and searches for lower states under strain, in the DFT code (257 atoms): 11,451 s on 32 vCPUs (Intel Xeon).", "HSE06 relaxation and search for lower states of the perfect supercell, in the DFT code (256 atoms): 84 s on one H200.", "HSE06 relaxation and search for lower states, in the DFT code (257 atoms): 110 s on one H100.", "HSE06 saddle search and search for lower states, in the DFT code (257 atoms): 115 s on one H100.", "PBEsol relaxation and search for lower states of the perfect supercell, in the DFT code (256 atoms): 150 s on 32 vCPUs (AMD EPYC).", "PBEsol relaxation and search for lower states, in the DFT code (257 atoms): 539 s on 32 vCPUs (AMD EPYC 9755).", "PBEsol saddle search and search for lower states, in the DFT code (257 atoms): 1,483 s on 32 vCPUs (Intel Xeon)."]}